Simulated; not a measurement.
{"formula": "Sr2GeO4", "space_group": "Pnma", "property": "spin–orbit splittings at the band edges", "method": {"name": "r²SCAN with spin–orbit coupling", "program": "dft", "known_error": "In our tests on 11 semiconductors with no atom heavier than tellurium, r²SCAN's split-off energies were typically 5% under the measured ones (in Carrier and Wei, arXiv:cond-mat/0403409), while its gaps are usually too narrow, and its spin splittings have had only one test against measurement (Sakano et al., arXiv:1205.3005)."}, "notes": ["The bands, and so the gap, were made self-consistent with spin–orbit coupling, with no atom moved.", "The crystal has an inversion, which with time reversal keeps every level twofold, so no band's spins are split.", "The remaining notes are on the crystal's structure and ground state.", "The gap in r²SCAN is typically 20 to 30% too narrow, by our tests."], "structure": {"cell": {"a": 7.181, "b": 5.753, "c": 10.102}, "sites": [["Sr", "4c", -0.0021, 0.25, 0.199], ["Sr", "4c", 0.1472, 0.25, 0.563], ["Ge", "4c", 0.2144, 0.25, 0.9216], ["O", "4c", 0.3214, 0.25, 0.0801], ["O", "4c", 0.4736, 0.25, 0.5676], ["O", "8d", 0.1971, 0.5004, 0.3452]], "relaxed_in": "r²SCAN", "starting_structure": "a guess, made by putting other elements into another crystal's structure, and relaxing or resizing it with learned potentials"}, "values": {"r²SCAN_gap_without_the_coupling_eV": 4.61, "r²SCAN_gap_with_the_coupling_eV": 4.6, "valence_top_at": "Γ", "conduction_bottom_at": "Γ", "valence_spin_splitting_meV": 0, "valence_spin_splitting_coefficient_α_eV_Å": 0, "conduction_spin_splitting_meV": 0, "conduction_spin_splitting_coefficient_α_eV_Å": 0}, "ground_state": {"method": "r²SCAN", "program": "dft", "energy_above_hull_meV_per_atom": 23, "magnetic_order": "none"}, "notes_on_the_results": {"notes": ["Without the coupling, neither edge is a threefold level that lies clear of the other bands, so no split-off energy is given.", "The remaining notes are on the crystal's structure and ground state.", "The crystal lies 23 meV per atom above another structure of this formula, one from the Materials Project in space group Pna2_1."]}, "run_times": {"this_property": ["r²SCAN+SOC single point with band energies (28 atoms, 24 k-points, with a search for the band edges over many further k-points): 33 s on 16 vCPUs (AMD EPYC)."]}}